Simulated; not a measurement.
{"formula": "RhPd5", "space_group": "Cmmm", "property": "plasma frequency and Fermi velocity", "method": {"name": "r²SCAN", "program": "The DFT code and BoltzTraP2 26.3.1", "known_error": "In our tests on 28 metals, its plasma frequencies missed the measured ones by 13% in the median and were mostly too high, most of all in the magnets Fe and FeSn, at 1.7 and 2.6 times the measured."}, "notes": ["BoltzTraP2 interpolated the bands from 2508 irreducible k-points. The sums over the Fermi surface are at 300 K, without spin–orbit coupling. The plasma frequency is Drude's, unscreened. All electrons are taken to have one mean free path λ, which isn't calculated. Correlations that make electrons heavier are left out.", "These are the figures of the magnetic order that is given, and can change much with that order.", "The remaining notes are on the crystal's structure and ground state.", "r²SCAN can give a metal moments that are too large, or that the real one lacks, and can choose the wrong order."], "caution": "The crystal's structure or ground state is in some doubt; see the notes after the results.", "structure": {"cell": {"a": 3.893, "b": 11.741, "c": 3.9}, "sites": [["Rh", "2a", 0, 0, 0], ["Pd", "2c", 0.5, 0, 0.5], ["Pd", "4i", 0, 0.3357, 0], ["Pd", "4j", 0, 0.1657, 0.5]], "relaxed_in": "r²SCAN", "starting_structure": "a calculated one from the Alexandria database"}, "values": {"plasma_frequency_eV": 5.98, "rms_fermi_velocity_1e5_m_per_s": 4.27, "resistivity_times_mean_free_path_1e-16_ohm_m2": 7.5, "lowest_plasma_frequency_eV": 5.52, "highest_plasma_frequency_eV": 6.31, "resistivity_times_mean_free_path_along_best_axis_1e-16_ohm_m2": 6.63, "resistivity_times_mean_free_path_along_worst_axis_1e-16_ohm_m2": 9.38, "spin_polarisation_of_current_percent": 20}, "ground_state": {"method": "r²SCAN", "program": "dft", "energy_above_hull_meV_per_atom": 41, "magnetic_order": "ferromagnetic"}, "notes_on_the_results": {"notes": ["The plasma frequency is 6.31 eV along c, 6.09 along a and 5.52 along b, with a root mean square of 5.98.", "The resistivity times λ is 6.63 × 10⁻¹⁶ Ω m² along c, 7.01 along a and 9.38 along b, with a harmonic mean of 7.50.", "The mean plasma frequency is 4.63 eV for the majority spin and 3.78 eV for the minority spin, which add in squares. In these sums the two spins have 0.17 and 0.94 states per eV and atom, with root-mean-square velocities of 8.41 and 2.94 × 10⁵ m/s. With one relaxation time, the current's spin polarisation is 20%, in favour of the majority spin.", "The remaining notes are on the crystal's structure and ground state.", "Another structure of this formula, one from Alexandria in space group P4/mmm, lies 17 meV per atom below the crystal.", "The ground state leaves out spin–orbit coupling, which is strong on Rh, and can change or remove the moments, and with them the order and any gap."]}, "run_times": {"this_property": ["r²SCAN single point with band energies, 12 runs (6 atoms, 972 k-points, spin-polarised): from 11 s (bands at 480 k-points) to 34 s (bands at 481 k-points) on 16 vCPUs, summing to 3.9 min.", "BoltzTraP2, band interpolation and Boltzmann transport, 4 runs (6 atoms, 19 bands): from 30 s (375 irreducible k-points) to 75 s (2,508 irreducible k-points) on 4 vCPUs (AMD EPYC), summing to 3.0 min.", "Together these used 74 vCPU-minutes."]}}